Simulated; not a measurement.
{"formula": "Zn4Ga3Al", "space_group": "C2/m", "property": "plasma frequency and Fermi velocity", "method": {"name": "r²SCAN", "program": "The DFT code and BoltzTraP2 26.3.1", "known_error": "In our tests on 28 metals, its plasma frequencies missed the measured ones by 13% in the median and were mostly too high, most of all in the magnets Fe and FeSn, at 1.7 and 2.6 times the measured."}, "notes": ["BoltzTraP2 interpolated the bands from 3326 irreducible k-points. The sums over the Fermi surface are at 300 K, without spin–orbit coupling. The plasma frequency is Drude's, unscreened. All electrons are taken to have one mean free path λ, which isn't calculated. Correlations that make electrons heavier are left out."], "caution": "The crystal's structure or ground state is in some doubt; see the notes after the results.", "values": {"plasma_frequency_eV": 6.99, "rms_fermi_velocity_1e5_m_per_s": 10.7, "resistivity_times_mean_free_path_1e-16_ohm_m2": 11.6, "lowest_plasma_frequency_eV": 6.38, "highest_plasma_frequency_eV": 7.42, "resistivity_times_mean_free_path_along_best_axis_1e-16_ohm_m2": 10.3, "resistivity_times_mean_free_path_along_worst_axis_1e-16_ohm_m2": 13.5}, "structure": {"cell": {"a": 16.839, "b": 2.738, "c": 5.912, "beta": 91.73}, "sites": [["Zn", "4i", 0.124, 0, 0.4015], ["Zn", "4i", 0.2771, 0, 0.3307], ["Ga", "2a", 0, 0, 0], ["Ga", "4i", 0.1615, 0, 0.9871], ["Al", "2d", 0, 0.5, 0.5]], "relaxed_in": "r²SCAN", "starting_structure": "a calculated one from the Alexandria database"}, "ground_state": {"method": "r²SCAN", "program": "dft", "energy_above_hull_meV_per_atom": 90, "magnetic_order": "none"}, "notes_on_the_results": {"notes": ["The plasma frequency is 7.42 eV along b, 7.14 at 29° from the normal to the ab plane and 6.38 at 10° from [10−1], with a root mean square of 6.99. On their own k-mesh, these sums have 0.28 states per eV and atom at the Fermi level.", "The resistivity times λ is 10.3 × 10⁻¹⁶ Ω m² along b, 11.3 at 23° from the normal to the ab plane and 13.5 at 4° from [10−1], with a harmonic mean of 11.6.", "The remaining notes are on the crystal's structure and ground state.", "The crystal's relaxation moved far from the starting structure."]}, "run_times": {"this_property": ["r²SCAN single point with band energies, 9 runs (8 atoms, 360 k-points): from 9 s (bands at 403 k-points) to 20 s (bands at 1,109 k-points) on 16 vCPUs (AMD EPYC), summing to 1.9 min.", "BoltzTraP2, band interpolation and Boltzmann transport, 3 runs (8 atoms, 7 bands): from 13 s (157 irreducible k-points) to 18 s (1,152 irreducible k-points) on 4 vCPUs (AMD EPYC), summing to 47 s.", "BoltzTraP2, band interpolation and Boltzmann transport (8 atoms, 7 bands, 3,326 irreducible k-points): 41 s on 32 vCPUs (AMD EPYC).", "Together these used 55 vCPU-minutes."]}}